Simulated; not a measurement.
{"series": "Mo(acac)* + O* → Mo(CH3C(O)CHC(CH2)O)* + OH* (acac is acetylacetonate, C5H7O2), on the clean faces of conductors", "what_changes": "the face", "about": "These values are gathered from the members' own records, and the series may have further members that aren't given here. A pair of members is compared in the methods that have both. The methods disagree on it if two put it in opposite orders, each by more than any stated margin, and it's otherwise too close to tell if one is within that margin. Signs are counted likewise. A percentage is null where the mean size is within the margin. Agreement between methods doesn't show that they're right.", "quantities": [{"quantity": "the reaction's energy, in eV", "methods_and_checks": ["Plane-wave PAW DFT. rev-vdW-DF2 made the structures and vibrations, from starts that learned potentials proposed, and r²SCAN+rVV10, optB88-vdW and RPBE are single points on those structures. optB88-vdW is close kin to rev-vdW-DF2, so their agreement shows little, and RPBE has no dispersion, so it binds large fragments too weakly. A star marks what is adsorbed. Each fragment is alone in its cell on a clean face, where a film that grows is crowded and rough. Energies are electronic, with no zero-point energy unless they say so. Against 9 binding energies of H, O and small molecules on Ru, Rh and Ir, derived from measurements, the mean absolute error was 0.33 eV (29% of the mean size) in rev-vdW-DF2, 0.49 (43%) in r²SCAN+rVV10, 0.33 (29%) in optB88-vdW and 0.29 (25%) in RPBE. In rev-vdW-DF2, all of them were too strong. RPBE's error is mostly that of NH₃ and two alkanes, which it binds too weakly or not at all. In rev-vdW-DF2, 7 differences between them of over 0.2 eV (0.61 on average) were 25% off, and 100% had the right sign. So rev-vdW-DF2 missed our pass mark (0.2 eV and 25%, with differences under 50% off and 85% right in sign). Trends between faces are barely tested. No measured case had a halogen, a precursor or a large ligand, or was on Mo or a compound. In all 26 whole reactions that were checked against tabulated enthalpies (of metal halides, carbonyls and RuO₄), all four methods put the way from the gaseous precursor to the film too far uphill, by a mean 1.6 to 1.9 eV a molecule (47% to 57% of the mean size). Their spread doesn't show this error, and how it's shared among the steps is unknown."], "members": [{"member": "Mo(111)", "rev-vdW-DF2": 0.04, "r²SCAN+rVV10": -0.07, "optB88-vdW": 0.03, "RPBE": 0.03}, {"member": "Mo(321)", "rev-vdW-DF2": 0.08, "r²SCAN+rVV10": 0.06, "optB88-vdW": 0.23, "RPBE": 0.09}], "agreement": {"margin": 0.05, "all methods but RPBE": {"on_each_member's_sign": {"agree": 1, "disagree": 0, "too_close_to_tell": 1}, "on_each_pair's_order": {"agree": 0, "disagree": 0, "too_close_to_tell": 1}}, "all methods": {"on_each_member's_sign": {"agree": 1, "disagree": 0, "too_close_to_tell": 1}, "on_each_pair's_order": {"agree": 0, "disagree": 0, "too_close_to_tell": 1}}, "r²SCAN+rVV10 against rev-vdW-DF2": {"on_each_member's_sign": {"agree": 1, "disagree": 0, "too_close_to_tell": 1}, "on_each_pair's_order": {"agree": 0, "disagree": 0, "too_close_to_tell": 1}, "mean_difference": -0.065, "mean_absolute_difference_as_percent_of_the_mean_size": 108.3, "mean_absolute_difference_in_changes_between_members_as_percent_of_their_mean_size": null}, "optB88-vdW against rev-vdW-DF2": {"on_each_member's_sign": {"agree": 1, "disagree": 0, "too_close_to_tell": 1}, "on_each_pair's_order": {"agree": 0, "disagree": 0, "too_close_to_tell": 1}, "mean_difference": 0.07, "mean_absolute_difference_as_percent_of_the_mean_size": 133.3, "mean_absolute_difference_in_changes_between_members_as_percent_of_their_mean_size": null}, "RPBE against rev-vdW-DF2": {"on_each_member's_sign": {"agree": 1, "disagree": 0, "too_close_to_tell": 1}, "on_each_pair's_order": {"agree": 0, "disagree": 0, "too_close_to_tell": 1}, "mean_difference": 0.0, "mean_absolute_difference_as_percent_of_the_mean_size": 16.7, "mean_absolute_difference_in_changes_between_members_as_percent_of_their_mean_size": null}}}, {"quantity": "the barrier, as the rise from the reactants to the highest of them, the top and the products, in eV", "methods_and_checks": ["Plane-wave PAW DFT. rev-vdW-DF2 made the structures and vibrations, from starts that learned potentials proposed, and r²SCAN+rVV10, optB88-vdW and RPBE are single points on those structures. optB88-vdW is close kin to rev-vdW-DF2, so their agreement shows little, and RPBE has no dispersion, so it binds large fragments too weakly. A star marks what is adsorbed. Each fragment is alone in its cell on a clean face, where a film that grows is crowded and rough. Energies are electronic, with no zero-point energy unless they say so. Against 15 barriers of small molecules on Ru, Rh, Ir and NiAl, derived from measurements (three are those of functionals that match molecular beams, one of them RPBE), the mean absolute error was 0.41 eV (46% of the mean size) in rev-vdW-DF2, 0.50 (55%) in r²SCAN+rVV10, 0.35 (39%) in optB88-vdW and 0.16 (18%) in RPBE. On average rev-vdW-DF2 put the 7 from the gas 0.56 eV (77%) too low, the 5 splittings on the surface 0.29 eV (31%) too low and the 3 recombinations 0.28 eV (22%) too high. In rev-vdW-DF2, 29 differences between them of over 0.2 eV (0.87 on average) were 58% off, and 86% had the right sign. So rev-vdW-DF2 missed our pass mark (0.2 eV and 25%, with differences under 50% off and 85% right in sign). RPBE met it. Trends between faces are barely tested. No measured case had a halogen, a precursor or a large ligand, or was on Mo or a silicide. In all 26 whole reactions that were checked against tabulated enthalpies (of metal halides, carbonyls and RuO₄), all four methods put the way from the gaseous precursor to the film too far uphill, by a mean 1.6 to 1.9 eV a molecule (47% to 57% of the mean size). Their spread doesn't show this error, and how it's shared among the steps is unknown."], "members": [{"member": "Mo(111)", "rev-vdW-DF2": 0.83, "r²SCAN+rVV10": 0.82, "optB88-vdW": 0.82, "RPBE": 0.7}, {"member": "Mo(321)", "rev-vdW-DF2": 1.19, "r²SCAN+rVV10": 1.25, "optB88-vdW": 1.16, "RPBE": 1.08}], "agreement": {"margin": 0.05, "all methods but RPBE": {"on_each_member's_sign": {"agree": 2, "disagree": 0}, "on_each_pair's_order": {"agree": 1, "disagree": 0}}, "all methods": {"on_each_member's_sign": {"agree": 2, "disagree": 0}, "on_each_pair's_order": {"agree": 1, "disagree": 0}}, "r²SCAN+rVV10 against rev-vdW-DF2": {"on_each_member's_sign": {"agree": 2, "disagree": 0}, "on_each_pair's_order": {"agree": 1, "disagree": 0}, "mean_difference": 0.025, "mean_absolute_difference_as_percent_of_the_mean_size": 3.5, "mean_absolute_difference_in_changes_between_members_as_percent_of_their_mean_size": 19.4}, "optB88-vdW against rev-vdW-DF2": {"on_each_member's_sign": {"agree": 2, "disagree": 0}, "on_each_pair's_order": {"agree": 1, "disagree": 0}, "mean_difference": -0.02, "mean_absolute_difference_as_percent_of_the_mean_size": 2.0, "mean_absolute_difference_in_changes_between_members_as_percent_of_their_mean_size": 5.6}, "RPBE against rev-vdW-DF2": {"on_each_member's_sign": {"agree": 2, "disagree": 0}, "on_each_pair's_order": {"agree": 1, "disagree": 0}, "mean_difference": -0.12, "mean_absolute_difference_as_percent_of_the_mean_size": 11.9, "mean_absolute_difference_in_changes_between_members_as_percent_of_their_mean_size": 5.6}}}]}